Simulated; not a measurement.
{"formula": "Ca2Ge", "space_group": "Pnma", "property": "spin–orbit splittings at the band edges", "method": {"name": "r²SCAN with spin–orbit coupling", "program": "dft", "known_error": "In our tests on 11 semiconductors with no atom heavier than tellurium, r²SCAN's split-off energies were typically 5% under the measured ones (in Carrier and Wei, arXiv:cond-mat/0403409), while its gaps are usually too narrow, and its spin splittings have had only one test against measurement (Sakano et al., arXiv:1205.3005)."}, "notes": ["The bands, and so the gap, were made self-consistent with spin–orbit coupling, with no atom moved.", "The crystal has an inversion, which with time reversal keeps every level twofold, so no band's spins are split."], "values": {"r²SCAN_gap_without_the_coupling_eV": 0.6, "r²SCAN_gap_with_the_coupling_eV": 0.6, "valence_top_at": "Γ", "conduction_bottom_at": "Γ", "valence_spin_splitting_meV": 0, "valence_spin_splitting_coefficient_α_eV_Å": 0, "conduction_spin_splitting_meV": 0, "conduction_spin_splitting_coefficient_α_eV_Å": 0}, "structure": {"cell": {"a": 7.654, "b": 4.832, "c": 9.015}, "sites": [["Ca", "4c", 0.0188, 0.25, 0.1768], ["Ca", "4c", 0.1531, 0.25, 0.5757], ["Ge", "4c", 0.2536, 0.25, 0.8965]], "relaxed_in": "r²SCAN", "starting_structure": "a calculated one from the Materials Project"}, "ground_state": {"method": "r²SCAN", "program": "dft", "energy_above_hull_meV_per_atom": 0, "magnetic_order": "none"}, "notes_on_the_results": {"notes": ["Without the coupling, neither edge is a threefold level that lies clear of the other bands, so no split-off energy is given.", "The remaining notes are on the crystal's structure and ground state.", "At its size, the gap in r²SCAN is typically 20 to 40% too narrow, by our tests, and can be under half the real one."]}, "run_times": {"this_property": ["r²SCAN+SOC single point with band energies (12 atoms, 54 k-points, with a search for the band edges): 2.0 min on 16 vCPUs (AMD EPYC)."]}}